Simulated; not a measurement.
{"formula": "Y3Cu6Sn5", "space_group": "Immm", "property": "orbital make-up of the electronic states", "method": {"name": "r²SCAN, with Löwdin's projections of the states", "program": "our DFT code", "known_error": "In our tests on 61 crystals, our DFT code and VASP agreed within 0.05 eV on a centre and 1 point on a share nine times in ten, but another choice of orbitals often changes a share by 10 to 60% of itself, and typically moves a centre by 0.1 eV, or by 0.3 for an early metal's d and 0.7 for a metal's p."}, "notes": ["Our DFT code projects the states on free atoms' orbitals, made orthogonal by Löwdin's method, and our own script averages over energy, so counts and shares are approximate.", "A shell's centre is the mean energy of the middle 80% of its filled states, over all its element's atoms, and its marks are the means around their 10% and 90% points. Its count includes its share of the bonds, so a formally empty shell has one too.", "Energies are from the Fermi level, and states are counted down to −12 eV, or −17 for Y 4d, Sn 5s and Sn 5p. A shell may have gaps between its marks, so its centre is a mean and needn't be a level. Weight in a distant band can pull a mark far out, and the centre too.", "Densities of states are of both spins, and are converged to about 5%, except beside narrow peaks and in dips. Those at the Fermi level are averaged over about 0.1 eV, so beside a steep edge they take in its tail.", "The rest of the states lies in shells that aren't named, such as most elements' outer s, or in no orbital, as between the atoms. Most metals' empty p shells aren't projected on, so their neighbours' counts and shares take in part of that weight.", "The d shell of Y is wide enough to take in part of the neighbours' states, so its weight in the filled states and at the Fermi level can be too high.", "These states are calculated without spin–orbit coupling, which would split Sn 5p.", "The remaining notes are on the crystal's structure and ground state.", "r²SCAN puts grey tin, the reference for Sn, about 0.1 eV per atom too far below white tin, the metal (against the real difference in Mehl et al., arXiv:2010.07168). So a metal's formation energy can be about 0.1 eV too high for each Sn atom, as our fit to measured intermetallics also finds, with a wide scatter. That changes its energy above the hull only where elemental Sn is a competing phase."], "structure": {"cell": {"a": 4.277, "b": 9.892, "c": 12.757}, "sites": [["Y", "2a", 0, 0, 0], ["Y", "4i", 0, 0, 0.3124], ["Cu", "4h", 0, 0.1945, 0.5], ["Cu", "8l", 0, 0.2868, 0.1267], ["Sn", "2d", 0.5, 0, 0.5], ["Sn", "8l", 0, 0.3523, 0.3358]], "relaxed_in": "r²SCAN", "starting_structure": "a calculated one from the Alexandria database"}, "values": {"filled_shells": {"Y 4d": {"electrons_per_atom": 2.2, "centre_eV": -2.5, "lower_mark_eV": -7.2, "upper_mark_eV": -0.4}, "Cu 3d": {"electrons_per_atom": 9.7, "centre_eV": -3.37, "lower_mark_eV": -4.2, "upper_mark_eV": -2.4}, "Sn 5s": {"electrons_per_atom": 1.4, "centre_eV": -8.01, "lower_mark_eV": -9.8, "upper_mark_eV": -3.0}, "Sn 5p": {"electrons_per_atom": 3.2, "centre_eV": -3.15, "lower_mark_eV": -6.1, "upper_mark_eV": -0.8}}, "states_at_the_fermi_level_per_eV_per_atom": 0.26, "mean_states_per_eV_per_atom_in_ranges_from_the_fermi_level": {"−1.5 to 0 eV": 0.46, "−0.3 to 0 eV": 0.29, "0 to 0.3 eV": 0.26, "0 to 1.5 eV": 0.33}, "shares_at_the_fermi_level_percent": {"Y 4d": 42, "Sn 5p": 30, "Cu 3d": 12, "Sn 5s": 3, "the rest": 12}, "states_at_the_fermi_level_per_eV_per_atom_of_its_element": {"Y 4d": 0.51, "Cu 3d": 0.073, "Sn 5s": 0.025, "Sn 5p": 0.22}}, "ground_state": {"method": "r²SCAN", "program": "our DFT code", "energy_above_hull_meV_per_atom": 20, "magnetic_order": "none"}, "notes_on_the_results": {"notes": ["Within 1.5 eV of the Fermi level the density of states, per eV and atom and averaged over about 0.1 eV, is highest (0.64) at −1.15 eV. Within 1.5 eV of the Fermi level it is lowest (0.24) at +0.10 eV."]}, "run_times": {"this_property": ["Our DFT code, r²SCAN single point with density of states (14 atoms, 9×9×9 k-mesh, 17×17×17 k-mesh for the density of states): 2.4 min on 16 vCPUs (AMD EPYC)."]}}